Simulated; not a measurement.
{"formula": "Zr3Cu4Si2", "space_group": "P-62m", "property": "relaxed structure and formation energy", "method": {"name": "r²SCAN", "program": "dft", "known_error": "On alloys and other crystals with few anions or none in our tests, it missed measured formation enthalpies by 0.05 eV per atom and volumes by 1.5% on average."}, "notes": ["A learned potential took the relaxation's first steps, and DFT finished it. No distortion of lower symmetry was looked for, except any that an order of spins or orbitals brings, so the crystal may be unstable against one.", "The hull is built from a list of measured and predicted phases of these elements, in the same method. Most of those were relaxed by a learned potential and then loosely by DFT, which in a few left the potential's cell as it was.", "In our tests the cohesive energies of 22 transition metals missed by 0.4 eV per atom on average, and a compound carries its elements' errors in proportion.", "The states at the Fermi level are averaged over about 0.1 eV.", "A label such as Cu1 counts that element's sites, in the structure's order.", "The formation energy is relative to ω-Zr (lower in r²SCAN than its usual form), fcc Cu and diamond Si.", "Our list of phases has no other structure of this formula, so none was compared."], "structure": {"cell": {"a": 6.333, "c": 3.987}, "sites": [["Zr", "3f", 0.4101, 0, 0], ["Cu", "1a", 0, 0, 0], ["Cu", "3g", 0.7539, 0, 0.5], ["Si", "2d", "1/3", "2/3", 0.5]], "relaxed_in": "r²SCAN", "before_relaxation": {"source": "a measured one from the Crystallography Open Database", "space_group": "P-62m", "cell": {"a": 6.372, "c": 3.98}, "sites": [["Zr", "3f", 0.42, 0, 0], ["Cu", "1a", 0, 0, 0], ["Cu", "3g", 0.751, 0, 0.5], ["Si", "2d", "1/3", "2/3", 0.5]]}}, "values": {"formation_energy_eV_per_atom": -0.562, "energy_above_hull_meV_per_atom": 0, "cohesive_energy_eV_per_atom": 5.23, "band_gap_eV": 0.0, "states_at_fermi_level_per_eV_per_atom": 0.37, "unenhanced_sommerfeld_coefficient_mJ_per_K2_per_mol_of_atoms": 0.88, "density_g_per_cm3": 7.0, "volume_Å3_per_atom": 15.38, "magnetic_order": "none", "dimensions_of_bonding": 3, "is_polar": false, "nearest_neighbours_Å": {"Cu–Si": 2.43, "Cu–Cu": 2.53, "Zr–Cu": 2.6}, "neighbours": {"Zr": "7 Cu (1 at 2.60, 2 at 2.95 and 4 at 3.02 Å), 4 Si at 2.76 Å and 4 Zr at 3.32 Å", "Cu1": "6 Cu at 2.53 Å and 3 Zr at 2.60 Å", "Cu2": "2 Si at 2.43 Å, 4 Cu (2 at 2.53 and 2 at 2.70 Å) and 6 Zr (2 at 2.95 and 4 at 3.02 Å)", "Si": "3 Cu at 2.43 Å and 6 Zr at 2.76 Å"}, "shortest_distances_of_other_pairs_Å": {"Si–Si": 3.66}, "lowest_mixture_of_other_formulas": [{"formula": "ZrCuSi", "space_group": "Pnma", "share_of_atoms": 0.473, "formation_energy_eV_per_atom": -0.709, "structure_is_from": "the Materials Project"}, {"formula": "Zr14Cu51", "space_group": "P-6", "share_of_atoms": 0.366, "formation_energy_eV_per_atom": -0.176, "structure_is_from": "the Materials Project"}, {"formula": "Zr3Si2", "space_group": "P4/mbm", "share_of_atoms": 0.162, "formation_energy_eV_per_atom": -0.928, "structure_is_from": "the Materials Project"}], "energy_above_that_mixture_meV_per_atom": -13}, "measured": ["Measured at an unlisted temperature: a = 6.372 Å and c = 3.980 Å (Sprenger and Nickl, Journal of the Less-Common Metals 27, 163, 1972; COD 1539121). The relaxed volume is 1.1% smaller. In the measured cell, the relaxed fractional coordinates put every atom within 0.07 Å of its measured place.", "Measured: volume 15.55 Å³/atom (diffraction)."], "notes_on_the_results": {"notes": ["The relaxed crystal is itself among the listed phases, one from the Materials Project, and the Materials Project or the COD lists a sample in its space group.", "No lower state came from starting with parallel spins."]}, "run_times": {"relaxation_and_ground_state": ["r²SCAN single point, 5 runs (9 atoms): from 9 s (324 k-points, light settings) to 32 s (324 k-points, spin-polarised, light settings) on 4 vCPUs (AMD EPYC), summing to 93 s.", "r²SCAN relaxation (9 atoms, 360 k-points, 6 steps): 48 s on 4 vCPUs (AMD EPYC).", "r²SCAN single point with band energies (9 atoms, 490 k-points, bands at 168 k-points): 13 s on 16 vCPUs (AMD EPYC).", "Together these used 13 vCPU-minutes."]}}